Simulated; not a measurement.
{"formula": "LaRhIr", "space_group": "Imma", "property": "electric field gradients and quadrupole couplings", "method": {"name": "r²SCAN", "program": "dft", "known_error": "These runs use's own PAW data, which differ from the ground state's."}, "notes": ["The gradients are for atoms at rest. Vzz is the tensor's principal value of largest size. A coupling is the size of eQVzz/h, for the isotope's tabulated quadrupole moment Q (Stone, IAEA, INDC(NDS)-0833, 2021).", "Spin–orbit coupling is left out, which can move the gradients at and beside Ir. In our tests it moved some heavy elements' by next to nothing, and Bi's in Bi₂Se₃ by over half."], "caution": "Some of these results are doubtful; see the notes after them.", "values": {"sites": {"La": {"Vzz_1e21_V_per_m2": 1.62, "asymmetry": 0.99, "isotope": "139La", "quadrupole_coupling_size_MHz": 8.06, "highest_NQR_line_MHz": 1.55}, "Rh": {"Vzz_1e21_V_per_m2": -9.37, "asymmetry": 0.05}, "Ir": {"Vzz_1e21_V_per_m2": -24.9, "asymmetry": 0.14, "Vzz_axis": "at 31° to its shortest bond (to Ir)", "isotope": "191Ir", "quadrupole_coupling_size_MHz": 492, "highest_NQR_line_MHz": 247}}}, "structure": {"cell": {"a": 5.406, "b": 5.431, "c": 7.706}, "sites": [["La", "4e", 0, 0.25, 0.6241], ["Rh", "4a", 0, 0, 0], ["Ir", "4c", 0.25, 0.25, 0.25]], "relaxed_in": "r²SCAN", "starting_structure": "a calculated one from the Open Quantum Materials Database"}, "ground_state": {"method": "r²SCAN", "program": "dft", "energy_above_hull_meV_per_atom": 0, "magnetic_order": "none"}, "notes_on_the_results": {"notes": ["Among the atoms of Ir, Vzz lies along 2 different directions.", "By Löwdin's projections in the DFT code, Ir's d orbitals hold 7.99 electrons, and dxy + dx²−y² − (dxz + dyz)/2 − dz² is +0.24, with z along the axis of Vzz. These counts move charge from anions to cations, so they compare only between sites with like neighbours, and to about 0.03 electron. A positive imbalance makes Vzz more positive, but uneven p orbitals, which aren't counted, often outweigh it.", "The gradient at Ir is less sure than the known error says.", "At La and Rh, a coarser mesh of k-points may change the gradient by up to a quarter, or by 0.04 × 10²¹ V/m² where it is small.", "Where the asymmetry is near 1, Vzz's sign and axis say little."]}, "run_times": {"this_property": ["r²SCAN single point with electric field gradients (6 atoms, 15×15×15 k-mesh): 84 s on 4 vCPUs (Intel Xeon).", "r²SCAN single point with electric field gradients on a coarser k-mesh as a check (6 atoms, 12×12×12 k-mesh): 51 s on 4 vCPUs (Intel Xeon).", "r²SCAN single point (6 atoms, 9×9×9 k-mesh): 25 s on 4 vCPUs (AMD EPYC).", "Together these used 11 vCPU-minutes."]}}